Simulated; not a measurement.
{"formula": "Ca2FeRhO6", "space_group": "P2_1/c", "property": "electric field gradients and quadrupole couplings", "method": {"name": "r²SCAN+U (U = 2.5 eV on Fe)", "program": "dft", "known_error": "In our tests on 74 crystals, none a known magnet or with a U, 83 quadrupole couplings lay typically 10% from the measured ones, but small ones can be far off, and in four salts with nearly degenerate d orbitals Fe's Mössbauer splittings were mostly 1.6 to 3 times too large."}, "notes": ["The gradients are for atoms at rest. Vzz is the tensor's principal value of largest size. A coupling is the size of eQVzz/h, for the isotope's tabulated quadrupole moment Q (Stone, IAEA, INDC(NDS)-0833, 2021). A site's number counts its element's sites in the structure's order.", "The remaining notes are on the crystal's structure and ground state.", "r²SCAN+U can choose the wrong magnetic order, or give one to a crystal that really has none."], "caution": "Some of these results are doubtful; see the notes after them.", "values": {"sites": {"Ca": {"Vzz_1e21_V_per_m2": -2.55, "asymmetry": 0.07, "isotope": "43Ca", "quadrupole_coupling_size_MHz": 2.52, "highest_NQR_line_MHz": 0.54}, "Fe": {"Vzz_1e21_V_per_m2": 3.09, "asymmetry": 0.39}, "Rh": {"Vzz_1e21_V_per_m2": 10.5, "asymmetry": 0.38}, "O1": {"Vzz_1e21_V_per_m2": 10.4, "asymmetry": 0.2, "Vzz_axis": "towards a neighbouring Rh", "isotope": "17O", "quadrupole_coupling_size_MHz": 6.41, "highest_NQR_line_MHz": 1.91}, "O2": {"Vzz_1e21_V_per_m2": 10.2, "asymmetry": 0.09, "Vzz_axis": "towards a neighbouring Rh", "isotope": "17O", "quadrupole_coupling_size_MHz": 6.28, "highest_NQR_line_MHz": 1.88}, "O3": {"Vzz_1e21_V_per_m2": 8.74, "asymmetry": 0.11, "isotope": "17O", "quadrupole_coupling_size_MHz": 5.41, "highest_NQR_line_MHz": 1.62}}}, "structure": {"cell": {"a": 5.355, "b": 5.476, "c": 9.363, "beta": 125.03}, "sites": [["Ca", "4e", 0.2592, 0.0536, 0.7483], ["Fe", "2a", 0, 0, 0], ["Rh", "2d", 0.5, 0, 0.5], ["O", "4e", 0.164, 0.023, 0.2496], ["O", "4e", 0.2463, 0.7032, 0.0455], ["O", "4e", 0.3504, 0.2096, 0.0438]], "relaxed_in": "r²SCAN+U (U = 2.5 eV on Fe)", "starting_structure": "a calculated one from the Alexandria database"}, "ground_state": {"method": "r²SCAN+U", "program": "dft", "energy_above_hull_meV_per_atom": 7, "magnetic_order": "antiferromagnetic"}, "notes_on_the_results": {"notes": ["By Löwdin's projections, O1's p orbital along the axis of Vzz holds 1.52 electrons, and the two across it 1.75 each on average; O2's p orbital along the axis of Vzz holds 1.52 electrons, and the two across it 1.75 each on average; O3's p orbital along the axis of Vzz holds 1.53 electrons, and the two across it 1.72 each on average. These counts move charge from anions to cations, so they compare only between sites with like neighbours, and to about 0.03 electron. In our tests such counts followed large changes of a gradient, but not always those of about 10%.", "At Ca, Fe and Rh, a coarser mesh of k-points may change the gradient by up to a quarter, or by 0.04 × 10²¹ V/m² where it is small.", "The gradients are those of the magnetic state, whose order, uneven filling of the orbitals or slight distortion can give a site a gradient or an asymmetry that the structure's symmetry forbids. Where it makes a site's atoms differ, the largest is given. Vzz runs from +8.38 to +8.74 at O3 and from −2.55 to −1.94 at Ca. An NQR line leaves out the hyperfine field of that order, which would split it.", "The remaining notes are on the crystal's structure and ground state.", "Learned potentials relaxed some other structures of this formula and put them higher, and DFT didn't calculate them, so one may still be lower.", "In its magnetic order, a distortion shifts atoms by up to 0.03 Å, which is averaged out in the structure that is given.", "The electrons with a U may settle in several states, and this is the lowest that a search found in this cell.", "The crystal comes out as a metal with its U, which suits insulators: a U favours moments, and an order of charges or orbitals that would open a gap can be missed.", "The ground state leaves out spin–orbit coupling, which is strong on Rh, and can change or remove the moments, and with them the order and any gap."]}, "run_times": {"this_property": ["r²SCAN+U single point with electric field gradients, 2 runs (40 atoms, spin-polarised): 3.0 min (120 k-points) and 5.8 min (240 k-points) on 16 vCPUs (AMD EPYC).", "r²SCAN+U single point (40 atoms, 224 k-points, spin-polarised): 6.9 min on 16 vCPUs (AMD EPYC).", "Together these used 4.2 vCPU-hours."]}}